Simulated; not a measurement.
{"material": "La₀.₅Y₀.₅Ga₀.₅Lu₀.₅O₃/LaAl₀.₅Sc₀.₅O₃ on Ca₀.₅Pb₀.₅Sn₀.₅Ti₀.₅O₃(001)", "family": "junctions of perovskite oxides", "design": {"substrate": "Ca0.5Pb0.5Sn0.5Ti0.5O3", "face": "001", "first": "La0.5Y0.5Ga0.5Lu0.5O3", "second": "LaAl0.5Sc0.5O3"}, "junction": "La₀.₅Y₀.₅Ga₀.₅Lu₀.₅O₃/LaAl₀.₅Sc₀.₅O₃ on Ca₀.₅Pb₀.₅Sn₀.₅Ti₀.₅O₃(001)", "structure": "perovskite", "substrate": "Ca₀.₅Pb₀.₅Sn₀.₅Ti₀.₅O₃", "face": "(001)", "method": {"program": "dft", "version": "0.2.0 for most permittivities and relaxations of superlattices for the spin–orbit shift of a valence edge with Lu 4f", "settings": "PAW at 520 eV. Each layer is relaxed in r²SCAN as a strained bulk crystal. Its band edges are those of a dielectric-dependent hybrid, which is PBE0 with its share of exact exchange set once to the inverse of the layer's electronic permittivity in r²SCAN. r²SCAN adds the shifts from a finer k-mesh and from spin–orbit coupling. The potentials at the atoms of an r²SCAN superlattice line up the two layers, whose middles are held while the interfaces relax, and the barriers are the mean of its two interfaces'. Its mesh is 2×2×2 wherever r²SCAN's shifts on that are within 0.02 eV of those on the hybrids' usual mesh."}, "check_against_measurements": {"summary": "The barrier for holes was compared with five measured junctions (Schafranek et al., 2011; Treske et al., 2015; Baniecki et al., 2017; Kim et al., 2019; Hoffmann et al., 2026), which are too few for a verdict. Two of the five are photoemission values that their authors think 0.3 and 0.4 eV too small, and two more junctions were left out since laboratories disagree. Its mean error was 0.58 eV in a value, more than the measured values' mean size of 0.34 eV, and 0.43 eV in a change between two junctions, which beats predicting no change (0.73 eV) only through one of the five. Two barriers calculated as 1.1 eV were measured as 0.16 and 0.30 eV, and one calculated as −0.54 eV as 0.15 eV. HSE06, which hadn't been chosen beforehand, did better on the same five, with 0.37 eV in a value and 0.16 eV in a change. The barrier for electrons did worse than predicting no change, with a mean error of 1.2 eV on six junctions, whose values were derived from valence offsets and gaps, or from tunnelling fits that their authors call underestimates (Kim et al., 2017 and 2019; Cho et al., 2021). Alloys and the gaps are unchecked.", "properties": {"barrier for holes": {"bar": "missed, with too few cases, an error in a change of 0.43 eV, against a bar of 0.35 and 0.73 for predicting no change, and an error in a value of 0.58 eV, against a bar of 0.17", "least_change_taken_as_resolved": "0.75 eV"}}, "failed": {"barrier for electrons": "an error in a change of 0.83 eV, against a bar of 0.13 and 0.27 for predicting no change"}}, "warnings": "An alloy is one small ordered cell, the interfaces are undoped, and the atoms don't vibrate. Whether a layer could be grown, or would relax its strain, separate or take another structure, is untested. Each bulk layer keeps a centre of inversion, so a ferroelectric is calculated unpolarised. The superlattice's free planes can polarise. In five junctions with a titanate, barring their moves in the plane changed the r²SCAN line-up by up to 0.05 eV. Relaxed in the DFT code's r²SCAN, eleven alloys' lattice constants lay from 0.1% below to 0.8% above the interpolated ones, so an alloy's strains can be out by that much. Two B cations in equal amounts are in rock-salt order, whose gap may be far from a random alloy's. The layers share an AO plane at one interface and a BO₂ plane at the other, and the barriers are the mean of the two. Those planes leave no charge even where the cations' valences differ, so any electron gas is left out.", "definitions": "The barrier for electrons is the second layer's conduction edge less the first's, and that for holes is the first's valence edge less the second's. Of the four methods, the last is the result. The substrate only sets the lattice in the plane. Strain is positive under tension, against a lattice that in an alloy is interpolated linearly between calculated ones.", "barriers_from_the_first_layer_into_the_second_eV": {"r²SCAN": {"electrons": -0.413, "holes": 0.285}, "HSE06": {"electrons": -0.505, "holes": 0.114}, "dielectric-dependent hybrid": {"electrons": -0.515, "holes": 0.063}, "that hybrid with spin–orbit coupling": {"electrons": -0.515, "holes": 0.081}}, "calculated_alignment": "between straddling and staggered, as one barrier is under 0.1 eV", "layers": [{"material": "La₀.₅Y₀.₅Ga₀.₅Lu₀.₅O₃", "is_an_ordered_model_of_an_alloy": true, "strains_along_the_cell_vectors_in_the_plane_percent": [-1.05, -1.05], "principal_strains_in_the_plane_percent": [-1.05, -1.05], "strain_along_the_growth_percent": 1.81, "mean_bonds_A": {"Ga–O": 2.004, "Lu–O": 2.18}, "warning": "The check against measurements took every spin–orbit shift from r²SCAN, so it doesn't test this layer's valence edge's, which is the hybrid's own.", "spin_orbit_shift_of_the_valence_edge": {"method": "the dielectric-dependent hybrid, in the DFT code's", "k_mesh": [2, 2, 2], "eV": 0.022}, "mean_B_O_B_angles_degrees": {"in the plane": 144.9, "across the plane": 143.8}, "electronic_permittivity_r2scan": 4.34, "share_of_exact_exchange": 0.23, "orbitals_of_the_edges_r2scan": {"valence": {"O 2p": 0.775, "Ga 3d": 0.006, "Lu 4f": 0.183, "La 5p": 0.012, "La 5d": 0.009}, "conduction": {"O 2s": 0.021, "O 2p": 0.04, "Ga 4p": 0.019, "Lu 5d": 0.19, "La 5d": 0.173, "La 4f": 0.442, "Y 4d": 0.111}}, "gap_eV": {"r²SCAN": 4.925, "HSE06": 6.24, "dielectric-dependent hybrid": 6.779, "that hybrid with spin–orbit coupling": 6.765}, "structure_before_relaxing_A": {"symbols": ["O", "O", "O", "O", "O", "O", "O", "O", "O", "O", "O", "O", "Ga", "Lu", "Lu", "Ga", "La", "Y", "La", "Y"], "cell": [[5.579, 0.0, 0.0], [0.0, 5.579, 0.0], [0.0, 0.0, 8.023484]], "positions": [[1.255275, 1.534225, -0.200596], [4.044775, 1.255275, 0.200596], [1.534225, 4.323725, -0.200596], [4.323725, 4.044775, 0.200596], [0.278938, 0.0, 2.005871], [2.510562, 2.7895, 2.005871], [1.255275, 1.534225, 4.212338], [4.044775, 1.255275, 3.811146], [1.534225, 4.323725, 4.212338], [4.323725, 4.044775, 3.811146], [-0.278938, 0.0, 6.017613], [3.068438, 2.7895, 6.017613], [0.0, 0.0, 0.0], [2.7895, 2.7895, 0.0], [0.0, 0.0, 4.011742], [2.7895, 2.7895, 4.011742], [2.7895, 0.0, 2.005871], [0.0, 2.7895, 2.005871], [2.7895, 0.0, 6.017613], [0.0, 2.7895, 6.017613]]}, "structure_after_relaxing_A": {"symbols": ["O", "O", "O", "O", "O", "O", "O", "O", "O", "O", "O", "O", "Ga", "Lu", "Lu", "Ga", "La", "Y", "La", "Y"], "cell": [[5.579, 0.0, 0.0], [0.0, 5.579, 0.0], [0.191435, -0.049229, 8.117071]], "positions": [[1.191914, 1.606638, 7.62763], [4.013916, 1.077046, 0.441929], [1.75652, 4.452725, 7.675141], [4.578521, 3.923133, 0.489441], [0.578756, 0.273272, 1.942781], [2.128822, 2.914411, 2.108583], [1.3114, 1.700097, 4.62532], [3.940732, 1.189464, 3.600667], [1.829704, 4.340307, 4.516404], [4.459035, 3.829673, 3.491751], [5.191679, -0.322501, 6.17429], [3.641613, 2.615359, 6.008487], [-0.0, -0.0, -0.0], [2.7895, 2.7895, -0.0], [0.095718, -0.024615, 4.058535], [2.885218, 2.764885, 4.058535], [2.899312, -0.265387, 2.048754], [-0.066487, 2.488578, 1.96818], [2.871123, 0.216158, 6.068316], [0.257923, 3.041193, 6.148891]]}}, {"material": "LaAl₀.₅Sc₀.₅O₃", "is_an_ordered_model_of_an_alloy": true, "strains_along_the_cell_vectors_in_the_plane_percent": [0.56, 0.56], "principal_strains_in_the_plane_percent": [0.56, 0.56], "strain_along_the_growth_percent": -0.38, "mean_bonds_A": {"Al–O": 1.924, "Sc–O": 2.086}, "mean_B_O_B_angles_degrees": {"in the plane": 158.5, "across the plane": 155.6}, "electronic_permittivity_r2scan": 4.54, "share_of_exact_exchange": 0.22, "orbitals_of_the_edges_r2scan": {"valence": {"O 2p": 0.953, "La 5p": 0.021, "La 5d": 0.02}, "conduction": {"O 2p": 0.03, "Sc 3d": 0.364, "La 5d": 0.072, "La 4f": 0.53}}, "gap_eV": {"r²SCAN": 4.797, "HSE06": 5.849, "dielectric-dependent hybrid": 6.326, "that hybrid with spin–orbit coupling": 6.331}, "structure_before_relaxing_A": {"symbols": ["O", "O", "O", "O", "O", "O", "O", "O", "O", "O", "O", "O", "Al", "Sc", "Sc", "Al", "La", "La", "La", "La"], "cell": [[5.579, 0.0, 0.0], [0.0, 5.579, 0.0], [0.0, 0.0, 7.819813]], "positions": [[1.255275, 1.534225, -0.195497], [4.044775, 1.255275, 0.195497], [1.534225, 4.323725, -0.195497], [4.323725, 4.044775, 0.195497], [0.278948, 0.0, 1.954953], [2.510552, 2.7895, 1.954953], [1.255275, 1.534225, 4.105403], [4.044775, 1.255275, 3.71441], [1.534225, 4.323725, 4.105403], [4.323725, 4.044775, 3.71441], [-0.278948, 0.0, 5.86486], [3.068448, 2.7895, 5.86486], [0.0, 0.0, 0.0], [2.7895, 2.7895, 0.0], [0.0, 0.0, 3.909906], [2.7895, 2.7895, 3.909906], [2.7895, 0.0, 1.954953], [0.0, 2.7895, 1.954953], [2.7895, 0.0, 5.86486], [0.0, 2.7895, 5.86486]]}, "structure_after_relaxing_A": {"symbols": ["O", "O", "O", "O", "O", "O", "O", "O", "O", "O", "O", "O", "Al", "Sc", "Sc", "Al", "La", "La", "La", "La"], "cell": [[5.579, 0.0, 0.0], [0.0, 5.579, 0.0], [0.03096, 0.0, 7.816384]], "positions": [[1.214849, 1.494768, 7.504514], [4.102044, 1.192288, 0.307687], [1.507916, 4.386712, 7.508698], [4.395111, 4.084232, 0.311871], [0.423377, 0.070832, 1.869329], [2.381603, 2.860332, 2.038863], [1.328024, 1.597212, 4.215879], [3.988869, 1.294732, 3.596322], [1.621091, 4.284268, 4.220063], [4.281936, 3.981788, 3.600505], [5.186583, -0.070832, 5.947055], [3.228357, 2.718668, 5.777522], [0.0, 0.0, -0.0], [2.7895, 2.7895, 0.0], [0.01548, 0.0, 3.908192], [2.80498, 2.7895, 3.908192], [2.831136, -0.132407, 1.960048], [-0.026156, 2.657093, 1.948144], [2.778824, 0.132407, 5.856336], [0.057116, 2.921907, 5.86824]]}}], "superlattice": {"thicknesses_A": {"La₀.₅Y₀.₅Ga₀.₅Lu₀.₅O₃": 22.3, "LaAl₀.₅Sc₀.₅O₃": 25.4}, "atoms_held": [1, 3, 6, 8, 11, 14, 17, 20, 23, 26, 29, 31, 34, 36, 39, 42, 45, 48, 51, 53, 56, 59, 63, 66, 70, 73, 76, 79, 82, 85, 89, 92, 95, 98, 102, 105, 108, 111, 115, 118], "structure_before_relaxing_A": {"symbols": ["O", "O", "O", "O", "O", "O", "O", "O", "O", "O", "O", "O", "O", "O", "O", "O", "O", "O", "O", "O", "O", "O", "O", "O", "O", "O", "O", "O", "O", "O", "O", "O", "O", "Ga", "Ga", "Ga", "Lu", "Lu", "Lu", "Lu", "Lu", "Ga", "Ga", "Ga", "La", "La", "La", "Y", "Y", "Y", "La", "La", "Y", "Y", "Y", "O", "O", "O", "O", "O", "O", "O", "O", "O", "O", "O", "O", "O", "O", "O", "O", "O", "O", "O", "O", "O", "O", "O", "O", "O", "O", "O", "O", "O", "O", "O", "O", "O", "O", "O", "O", "O", "O", "O", "Al", "Al", "Al", "Sc", "Sc", "Sc", "Sc", "Sc", "Sc", "Sc", "Al", "Al", "Al", "La", "La", "La", "La", "La", "La", "La", "La", "La", "La", "La", "La", "La"], "cell": [[5.579, 0.0, 0.0], [0.0, 5.579, 0.0], [0.627066, -0.13538, 47.725193]], "positions": [[1.627545, 1.520487, 47.235752], [1.191914, 1.606638, 7.62763], [1.383349, 1.557409, 15.744701], [4.205351, 1.027817, 8.559], [4.396786, 0.978588, 16.676071], [2.192151, 4.366574, 47.283263], [1.75652, 4.452725, 7.675141], [1.947955, 4.403496, 15.792212], [4.769956, 3.873904, 8.606512], [4.961391, 3.824675, 16.723583], [0.578756, 0.273272, 1.942781], [0.770191, 0.224043, 10.059852], [0.961626, 0.174814, 18.176923], [2.128822, 2.914411, 2.108583], [2.320257, 2.865182, 10.225654], [2.511692, 2.815953, 18.342725], [1.3114, 1.700097, 4.62532], [1.502835, 1.650868, 12.742391], [1.69427, 1.601639, 20.859462], [3.940732, 1.189464, 3.600667], [4.132167, 1.140235, 11.717738], [4.323602, 1.091006, 19.834809], [1.829704, 4.340307, 4.516404], [2.021139, 4.291078, 12.633475], [2.212574, 4.241849, 20.750546], [4.459035, 3.829673, 3.491751], [4.65047, 3.780444, 11.608822], [4.841905, 3.731215, 19.725893], [5.191679, 5.256499, 6.17429], [5.383114, 5.20727, 14.291361], [3.641613, 2.615359, 6.008487], [3.833048, 2.56613, 14.125558], [4.024483, 2.516901, 22.242629], [-0.0, 0.0, 0.0], [0.191435, 5.529771, 8.117071], [0.38287, 5.480542, 16.234142], [2.980935, 2.740271, 8.117071], [3.17237, 2.691042, 16.234142], [0.095718, 5.554385, 4.058535], [0.287153, 5.505156, 12.175606], [0.478588, 5.455927, 20.292677], [2.885218, 2.764885, 4.058535], [3.076653, 2.715656, 12.175606], [3.268088, 2.666427, 20.292677], [2.899312, 5.313613, 2.048754], [3.090747, 5.264384, 10.165825], [3.282182, 5.215155, 18.282896], [5.512513, 2.488578, 1.96818], [5.703948, 2.439349, 10.085251], [0.316383, 2.39012, 18.202322], [2.871123, 0.216158, 6.068316], [3.062558, 0.166929, 14.185387], [0.257923, 3.041193, 6.148891], [0.449358, 2.991964, 14.265962], [0.640793, 2.942735, 22.383033], [1.718075, 1.359388, 23.964171], [1.749035, 1.359388, 31.780555], [1.779995, 1.359388, 39.596939], [4.63623, 1.056908, 24.583728], [4.66719, 1.056908, 32.400112], [4.69815, 1.056908, 40.216496], [4.102044, 1.192288, 0.307687], [2.011142, 4.251332, 23.968355], [2.042102, 4.251332, 31.784739], [2.073062, 4.251332, 39.601123], [4.929297, 3.948852, 24.587912], [4.960257, 3.948852, 32.404296], [4.991217, 3.948852, 40.22068], [4.395111, 4.084232, 0.311871], [0.957563, -0.064548, 26.14537], [0.988523, -0.064548, 33.961754], [1.019483, -0.064548, 41.778138], [2.915789, 2.724952, 26.314904], [2.946749, 2.724952, 34.131288], [2.977709, 2.724952, 41.947672], [1.86221, 1.461832, 28.49192], [1.89317, 1.461832, 36.308304], [1.92413, 1.461832, 44.124688], [4.523055, 1.159352, 27.872363], [4.554015, 1.159352, 35.688747], [4.584975, 1.159352, 43.505131], [2.155277, 4.148888, 28.496104], [2.186237, 4.148888, 36.312488], [2.217197, 4.148888, 44.128872], [4.816122, 3.846408, 27.876546], [4.847082, 3.846408, 35.69293], [4.878042, 3.846408, 43.509314], [5.689809, 5.372788, 22.406712], [5.720769, 5.372788, 30.223096], [5.751729, 5.372788, 38.03948], [5.782689, 5.372788, 45.855864], [3.762543, 2.583288, 30.053563], [3.793503, 2.583288, 37.869947], [3.824463, 2.583288, 45.686331], [0.534186, 5.44362, 24.276041], [0.565146, 5.44362, 32.092425], [0.596106, 5.44362, 39.908809], [3.323686, 2.65412, 24.276041], [3.354646, 2.65412, 32.092425], [3.385606, 2.65412, 39.908809], [2.7895, 2.7895, -0.0], [0.549666, 5.44362, 28.184233], [0.580626, 5.44362, 36.000617], [0.611586, 5.44362, 43.817001], [3.339166, 2.65412, 28.184233], [3.370126, 2.65412, 36.000617], [3.401086, 2.65412, 43.817001], [3.365322, 5.311213, 26.236089], [3.396282, 5.311213, 34.052473], [3.427242, 5.311213, 41.868857], [0.50803, 2.521713, 26.224185], [0.53899, 2.521713, 34.040569], [0.56995, 2.521713, 41.856953], [3.28205, -0.002973, 22.315993], [3.31301, -0.002973, 30.132377], [3.34397, -0.002973, 37.948761], [3.37493, -0.002973, 45.765145], [0.591302, 2.786527, 30.144281], [0.622262, 2.786527, 37.960665], [0.653222, 2.786527, 45.777049]]}, "structure_after_relaxing_A": {"symbols": ["O", "O", "O", "O", "O", "O", "O", "O", "O", "O", "O", "O", "O", "O", "O", "O", "O", "O", "O", "O", "O", "O", "O", "O", "O", "O", "O", "O", "O", "O", "O", "O", "O", "Ga", "Ga", "Ga", "Lu", "Lu", "Lu", "Lu", "Lu", "Ga", "Ga", "Ga", "La", "La", "La", "Y", "Y", "Y", "La", "La", "Y", "Y", "Y", "O", "O", "O", "O", "O", "O", "O", "O", "O", "O", "O", "O", "O", "O", "O", "O", "O", "O", "O", "O", "O", "O", "O", "O", "O", "O", "O", "O", "O", "O", "O", "O", "O", "O", "O", "O", "O", "O", "O", "Al", "Al", "Al", "Sc", "Sc", "Sc", "Sc", "Sc", "Sc", "Sc", "Al", "Al", "Al", "La", "La", "La", "La", "La", "La", "La", "La", "La", "La", "La", "La", "La"], "cell": [[5.579, 0.0, 0.0], [0.0, 5.579, 0.0], [0.627066, -0.13538, 47.725193]], "positions": [[1.780936, 1.455105, 47.392483], [1.191914, 1.606638, 7.62763], [1.38282, 1.559848, 15.743787], [4.205351, 1.027817, 8.559], [4.395327, 0.983401, 16.684089], [2.253339, 4.317093, 47.417428], [1.75652, 4.452725, 7.675141], [1.944903, 4.406148, 15.79484], [4.769956, 3.873904, 8.606512], [4.957771, 3.831351, 16.734241], [0.544041, 0.244921, 1.968765], [0.770191, 0.224043, 10.059852], [0.959416, 0.185991, 18.180372], [2.153261, 2.899337, 2.08548], [2.320257, 2.865182, 10.225654], [2.509019, 2.822493, 18.348219], [1.300897, 1.704771, 4.615914], [1.502835, 1.650868, 12.742391], [1.676818, 1.617036, 20.870683], [3.928797, 1.183956, 3.596183], [4.132167, 1.140235, 11.717738], [4.306753, 1.091981, 19.862435], [1.827066, 4.340209, 4.501322], [2.021139, 4.291078, 12.633475], [2.208055, 4.258301, 20.750721], [4.454187, 3.828368, 3.474061], [4.65047, 3.780444, 11.608822], [4.842686, 3.730737, 19.748356], [5.185964, 5.253308, 6.18023], [5.383114, 5.20727, 14.291361], [3.639557, 2.61378, 6.004519], [3.833048, 2.56613, 14.125558], [3.965399, 2.558199, 22.247903], [0.043933, -0.017144, 0.064967], [0.191435, 5.529771, 8.117071], [0.380944, 5.485509, 16.237458], [2.980935, 2.740271, 8.117071], [3.170397, 2.694483, 16.237696], [0.081446, 5.552537, 4.069002], [0.287153, 5.505156, 12.175606], [0.475548, 5.465997, 20.295628], [2.884108, 2.76509, 4.043924], [3.076653, 2.715656, 12.175606], [3.250639, 2.672516, 20.305985], [2.893364, 5.319775, 2.013163], [3.090747, 5.264384, 10.165825], [3.279207, 5.220114, 18.29528], [5.515557, 2.493013, 1.958839], [5.703948, 2.439349, 10.085251], [0.31323, 2.399797, 18.212484], [2.862775, 0.217375, 6.059991], [3.062558, 0.166929, 14.185387], [0.255354, 3.038218, 6.15046], [0.449358, 2.991964, 14.265962], [0.61043, 2.9386, 22.38897], [1.613714, 1.459701, 23.88072], [1.749035, 1.359388, 31.780555], [1.781755, 1.360489, 39.597062], [4.562701, 0.998535, 24.594285], [4.66719, 1.056908, 32.400112], [4.700441, 1.061145, 40.217399], [4.054167, 1.161867, 0.419469], [2.018996, 4.275884, 23.932017], [2.042102, 4.251332, 31.784739], [2.072897, 4.253174, 39.603367], [4.961652, 3.907387, 24.62393], [4.960257, 3.948852, 32.404296], [4.990884, 3.953384, 40.222741], [4.519154, 3.927743, 0.46042], [0.967678, -0.031567, 26.11969], [0.988523, -0.064548, 33.961754], [1.02048, -0.059412, 41.781218], [2.920233, 2.716919, 26.297614], [2.946749, 2.724952, 34.131288], [2.97687, 2.728807, 41.95056], [1.874433, 1.449575, 28.49083], [1.89317, 1.461832, 36.308304], [1.925448, 1.472383, 44.132526], [4.531459, 1.156789, 27.877998], [4.554015, 1.159352, 35.688747], [4.589718, 1.172843, 43.509693], [2.154418, 4.13921, 28.485817], [2.186237, 4.148888, 36.312488], [2.220494, 4.160003, 44.129355], [4.818925, 3.84523, 27.875014], [4.847082, 3.846408, 35.69293], [4.87378, 3.859672, 43.504967], [5.617375, 5.21893, 22.413673], [5.72447, 5.371284, 30.218395], [5.751729, 5.372788, 38.03948], [5.759423, 5.334793, 45.856863], [3.76453, 2.584009, 30.052681], [3.793503, 2.583288, 37.869947], [3.841947, 2.584478, 45.7195], [0.499919, 5.452135, 24.254663], [0.565146, 5.44362, 32.092425], [0.596781, 5.447052, 39.909268], [3.347515, 2.675385, 24.249746], [3.354646, 2.65412, 32.092425], [3.386178, 2.656392, 39.911241], [2.777991, 2.767994, 0.066387], [0.553708, 5.438866, 28.177719], [0.580626, 5.44362, 36.000617], [0.614065, 5.452267, 43.81494], [3.344612, 2.645598, 28.178292], [3.370126, 2.65412, 36.000617], [3.405003, 2.666683, 43.828035], [3.369653, 5.292512, 26.255222], [3.396282, 5.311213, 34.052473], [3.429739, 5.316341, 41.868726], [0.517724, 2.501097, 26.211254], [0.53899, 2.521713, 34.040569], [0.571975, 2.530036, 41.86133], [3.245328, 0.107161, 22.336746], [3.315991, -0.006915, 30.132411], [3.34397, -0.002973, 37.948761], [3.375178, 0.031124, 45.748594], [0.59229, 2.781551, 30.138056], [0.622262, 2.786527, 37.960665], [0.654839, 2.817578, 45.793726]]}}, "run_times": ["r²SCAN relaxation of a strained layer in the DFT code, 4 runs (20 atoms): 40 to 159 s each on 16 vCPUs (AMD EPYC, Intel Xeon).", "r²SCAN bands and permittivity of a strained layer in the DFT code, 2 runs (20 atoms): 57 to 103 s each on 16 vCPUs (AMD EPYC).", "r²SCAN, HSE06, dielectric-dependent hybrid and spin–orbit levels of a strained layer in the DFT code, 2 runs (20 atoms): 148 to 211 s each on 16 vCPUs (AMD EPYC).", "r²SCAN relaxation of the superlattice (120 atoms): 188 s on 16 vCPUs (AMD EPYC).", "r²SCAN levels of a strained layer in the DFT code, without and with spin–orbit coupling (20 atoms): 12 s on 32 vCPUs (AMD EPYC).", "dielectric-dependent hybrid levels of a strained layer in the DFT code, without and with spin–orbit coupling (20 atoms): 28 s on 32 vCPUs (AMD EPYC)."]}